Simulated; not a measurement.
{"formula": "Ca5Au2N4", "space_group": "P4/ncc", "property": "band gap under pressure", "method": {"name": "r²SCAN, from cells of slightly less and more volume with the shape and atoms relaxed, at 0 K", "program": "dft", "known_error": "In our tests of r²SCAN on nine mostly stiff crystals without moments, the gap's dE/d ln V was on average 1.0 eV from the measured one and its dE/dP 7 meV per GPa, though a soft crystal's error per GPa can be many times that."}, "notes": ["The slopes leave out spin–orbit coupling, which can change them."], "caution": "Some of these results are doubtful; see the notes after them.", "values": {"gap_slope_with_pressure_meV_per_GPa": null, "gap_slope_with_log_volume_eV": null, "least_direct_gap_slope_with_log_volume_eV": 2.35, "hydrostatic_bulk_modulus_GPa": 70.9}, "structure": {"origin_choice": 2, "cell": {"a": 7.946, "c": 13.075}, "sites": [["Ca", "4c", 0.25, 0.25, 0.1325], ["Ca", "16g", 0.0767, 0.6338, 0.0855], ["Au", "8f", 0.092, 0.908, 0.25], ["N", "16g", 0.0505, 0.6382, 0.9045]], "relaxed_in": "r²SCAN", "starting_structure": "a calculated one from the Materials Project"}, "ground_state": {"method": "r²SCAN", "program": "dft", "energy_above_hull_meV_per_atom": 20, "band_gap_eV": 0.54, "band_gap_with_spin_orbit_eV": 0.47, "magnetic_order": "none"}, "notes_on_the_results": {"notes": ["With 2% less and more volume (steps of 0.02 in ln V), and the shape and atoms relaxed, the pressure changes by +1.47 and −1.36 GPa, which is a bulk modulus of 70.9 GPa. Each 1% of volume changes a by 0.40% and c by 0.20%.", "The r²SCAN gap changes by −48 meV when squeezed and by +40 meV when stretched. Those make no single slope, as the top of the valence bands moves to another k-point when stretched. The squeezed side alone gives a dE/d ln V of 2.38 eV and the stretched side 1.98, and neither counts as a result.", "The least direct gap changes by −48 meV when squeezed and by +46 meV when stretched, so its dE/d ln V is 2.35 eV and its dE/dP is −33.2 meV per GPa.", "The remaining notes are on the crystal's structure and ground state.", "At its size, the gap in r²SCAN is typically 20 to 40% too narrow, by our tests, and can be under half the real one."]}, "run_times": {"this_property": ["r²SCAN relaxation in a fixed cell, 5 runs (44 atoms, 75 k-points): from 37 s to 64 s (both of those: 1 step) on 16 vCPUs (Intel Xeon), summing to 4.3 min.", "r²SCAN single point with band energies, 3 runs (44 atoms, 36 k-points): from 34 s (bands at 23 k-points) to 56 s (bands at 24 k-points) on 16 vCPUs (Intel Xeon), summing to 2.2 min.", "Together these used 1.7 vCPU-hours."]}}